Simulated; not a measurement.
{"formula": "Ba2TiAs2", "space_group": "Ibam", "property": "relaxed structure and formation energy", "method": {"name": "r²SCAN+rVV10", "program": "dft"}, "notes": ["A learned potential took the relaxation's first steps, and DFT finished it. No distortion of lower symmetry was looked for, except any that an order of spins or orbitals brings, so the crystal may be unstable against one.", "The hull is built from a list of measured and predicted phases of these elements, in the same method. Most of those were relaxed by a learned potential and then loosely by DFT, which in a few left the potential's cell as it was.", "In our tests the cohesive energies of 22 transition metals missed by 0.4 eV per atom on average, and a compound carries its elements' errors in proportion.", "The states at the Fermi level are averaged over about 0.1 eV.", "Our list of phases has no other structure of this formula, so none was compared.", "r²SCAN+rVV10 can give a metal moments that are too large, or that the real one lacks, and can choose the wrong order."], "values": {"formation_energy_eV_per_atom": -1.17, "energy_above_hull_meV_per_atom": 92, "cohesive_energy_eV_per_atom": 4.27, "band_gap_eV": 0.0, "states_at_fermi_level_per_eV_per_atom": 0.58, "unenhanced_sommerfeld_coefficient_mJ_per_K2_per_mol_of_atoms": 1.36, "density_g_per_cm3": 5.16, "volume_Å3_per_atom": 30.39, "magnetic_order": "antiferromagnetic", "kind_of_order_is_decided_in_this_method": true, "net_moment_μB_per_formula_unit": 0.0, "dimensions_of_bonding": 3, "is_polar": false, "nearest_neighbours_Å": {"Ti–As": 2.56, "Ba–As": 3.34}, "neighbours": {"Ba": "6 As at 3.34 to 3.75 Å and 2 Ti at 3.41 Å [BaAs₆ octahedron, uneven bonds, angles 67 to 103°]", "Ti": "4 As at 2.56 Å and 2 Ti at 3.21 Å [TiAs₄ tetrahedron, angles 102 to 114°]", "As": "2 Ti at 2.56 Å (78° apart) and 6 Ba at 3.34 to 3.75 Å"}, "lowest_mixture_of_other_formulas": [{"formula": "Ba3As2", "space_group": "I-42d", "share_of_atoms": 0.4, "formation_energy_eV_per_atom": -1.353, "structure_is_by_analogy": true}, {"formula": "Ba4TiAs4", "space_group": "P-43n", "share_of_atoms": 0.36, "formation_energy_eV_per_atom": -1.36, "structure_is_from": "the Materials Project"}, {"formula": "Ti2As", "space_group": "Pnma", "share_of_atoms": 0.24, "formation_energy_eV_per_atom": -0.963, "structure_is_from": "OQMD"}], "energy_above_that_mixture_meV_per_atom": 92}, "structure": {"cell": {"a": 7.061, "b": 13.414, "c": 6.418}, "sites": [["Ba", "8j", 0.1766, 0.3535, 0], ["Ti", "4a", 0, 0, 0.25], ["As", "8j", 0.2015, 0.1045, 0]], "relaxed_in": "r²SCAN+rVV10", "before_relaxation": {"source": "a calculated one from the Alexandria database", "space_group": "Ibam", "cell": {"a": 7.153, "b": 13.574, "c": 6.47}, "sites": [["Ba", "8j", 0.1777, 0.3534, 0], ["Ti", "4a", 0, 0, 0.25], ["As", "8j", 0.2014, 0.1033, 0]]}}, "notes_on_the_results": {"notes": ["Through its 6 As, Ba shares faces with 2 Ti, edges with 12 Ba, and corners with 6 Ba (Ba–As–Ba 144 to 169°) and 6 Ti. Through its 4 As, Ti shares faces with 4 Ba, edges with 2 Ti, and corners with 12 Ba.", "The formation energy is relative to bcc Ba, ω-Ti (lower in r²SCAN+rVV10 than its usual form) and grey As."], "on_the_method": {"known_error": "On compounds with a large volume per atom in our tests, it missed measured formation enthalpies by 0.06 eV per atom and volumes by 1.7% on average. Its competing phases and elements may have used any of our builds. Put on one zero, their energies agreed within 0.13 meV per atom in nine of ten, but about one magnetic run in fifty ended in another state."}}, "run_times": {"relaxation_and_ground_state": ["The learned potential PET-MAD, first guess at the structure, which DFT may not use (10 atoms): 10 s on 4 vCPUs (Intel Xeon).", "r²SCAN+rVV10 single point, 2 runs (10 atoms): 11 s (147 k-points, light settings) and 16 s (32 k-points, spin-polarised) on 4 vCPUs (Intel Xeon).", "r²SCAN+rVV10 single point, 14 runs (spin-polarised): from 11 s (10 atoms, 6×6×6 k-mesh, light settings) to 64 s (40 atoms, 60 k-points, light settings) on 16 vCPUs, summing to 5.2 min.", "r²SCAN+rVV10 relaxation, 2 runs (10 atoms, 135 k-points, spin-polarised, 7 steps): 21 to 36 s each on 16 vCPUs.", "r²SCAN+rVV10 single point (10 atoms, 147 k-points, spin-polarised, light settings): 1.8 min on 16 vCPUs (Intel Xeon).", "r²SCAN+rVV10 single point with band energies (20 atoms, 192 k-points, bands at 141 k-points, spin-polarised): 1.8 min on 16 vCPUs (AMD EPYC).", "Together these used 2.6 vCPU-hours."]}}